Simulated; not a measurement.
{"formula": "SrSn4Se6", "space_group": "P1", "property": "Bader charges", "method": {"name": "r²SCAN+rVV10, with Bader's analysis of the density", "program": "our DFT code", "known_error": "In our tests on over 100 crystals, our DFT code's and VASP's mean charges of an element differed by 0.01 e in the median, and by about 0.3 e at most, in perchlorates, where our DFT code's match a calculation with all the electrons."}, "notes": ["Sites are numbered by element in the order of the structure's list, and are given only where an element's atoms differ by 0.05 e or more.", "A Bader charge is not an oxidation state: in a salt it's usually smaller, and in an alloy it also counts how the atoms share the space.", "Our own script averages the atoms' charges, and gives any maximum of the density on a bond between two like atoms of a non-metal or metalloid to those atoms.", "The values leave out spin–orbit coupling."], "caution": "The crystal's structure or ground state is in some doubt; see the notes after the results.", "structure": {"cell": {"a": 6.179, "b": 6.301, "c": 9.284, "alpha": 73.21, "beta": 72.16, "gamma": 77.13}, "sites": [["Sr", "1a", 0, 0, 0], ["Sn", "1a", 0.3205, 0.7308, 0.3379], ["Sn", "1a", 0.4129, 0.2918, 0.6965], ["Sn", "1a", 0.8145, 0.6858, 0.7614], ["Sn", "1a", 0.9607, 0.3445, 0.3139], ["Se", "1a", 0.046, 0.496, 0.9907], ["Se", "1a", 0.2864, 0.7515, 0.6184], ["Se", "1a", 0.4747, 0.9706, 0.0785], ["Se", "1a", 0.5002, 0.3148, 0.3724], ["Se", "1a", 0.8498, 0.2819, 0.6992], ["Se", "1a", 0.8911, 0.7723, 0.3525]], "relaxed_in": "r²SCAN+rVV10", "starting_structure": "a calculated one from the Alexandria database"}, "values": {"mean_charges_e": {"Sr": 1.52, "Sn": 0.96, "Se": -0.89}, "charges_of_unlike_sites_e": {"Sn1": 1.24, "Sn2": 0.84, "Sn3": 0.87, "Sn4": 0.9, "Se1": -1.05, "Se2": -0.75, "Se3": -0.92, "Se4": -0.78, "Se5": -0.96, "Se6": -0.9}, "mean_basin_volumes_Å3": {"Sr": 19.8, "Sn": 25.3, "Se": 34.0}}, "ground_state": {"method": "r²SCAN+rVV10", "program": "our DFT code", "energy_above_hull_meV_per_atom": 90, "magnetic_order": "none"}, "notes_on_the_results": {"notes": ["The remaining notes are on the crystal's structure and ground state.", "At its size, the gap in r²SCAN+rVV10 is typically 20 to 40% too narrow, by our tests, and can be under half the real one."]}, "run_times": {"this_property": ["Our DFT code, r²SCAN+rVV10 single point with Bader charges (11 atoms, 128 k-points): 29 s on 16 vCPUs (AMD EPYC)."]}}